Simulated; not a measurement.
{"formula": "CaYPt", "space_group": "P-62m", "property": "magnetic ground state among collinear orders", "method": {"name": "r²SCAN", "program": "dft", "known_error": "On metals with no moment on V to Ni or in an f shell in our tests, it told rightly whether a magnet has a net moment or is an antiferromagnet in 4 of 7, gave moments to 7 of 18 that have no magnetic order, and made weak magnets' moments several times too large. Its competing phases and elements may have used any of our builds. Put on one zero, their energies agreed within 0.13 meV per atom in nine of ten, but about one magnetic run in fifty ended in another state."}, "notes": ["The moments are spins alone, and a site's is that within a sphere whose radius is about 0.4 of its atom's shortest bond.", "The values with spin–orbit coupling rest on a further run, with no atom moved and the spins started along c. All the others leave it out.", "The polarisation is averaged over about 0.1 eV."], "caution": "Some of these results are doubtful; see the notes after them.", "structure": {"cell": {"a": 7.608, "c": 4.611}, "sites": [["Ca", "3f", 0.4114, 0, 0], ["Y", "3g", 0.7426, 0, 0.5], ["Pt", "1a", 0, 0, 0], ["Pt", "2d", "1/3", "2/3", 0.5]], "relaxed_in": "r²SCAN", "starting_structure": "a calculated one from the Alexandria database"}, "values": {"magnetic_order": "ferromagnetic", "kind_of_order_is_decided_in_this_method": false, "net_moment_μB_per_formula_unit": 0.2, "magnetisation_T": 0.031, "site_moments_μB": {"Y": 0.06}, "spin_polarisation_at_fermi_level_percent": 7, "with_spin_orbit": {"net_spin_moment_μB_per_formula_unit": 0.15}, "without_it_on_the_same_k_points": {"net_spin_moment_μB_per_formula_unit": 0.22}, "list_of_orders": [{"order": "parallel spins", "energy_meV_per_magnetic_atom": 0}, {"order": "no moments", "energy_meV_per_magnetic_atom": 1.3}]}, "ground_state": {"method": "r²SCAN", "program": "dft", "energy_above_hull_meV_per_atom": 71}, "notes_on_the_results": {"notes": ["By their coarse meshes of k-points, the list's energies can be several meV off.", "Another structure of this formula, one from OQMD in space group Pnma, lies 60 meV per atom below the crystal.", "The magnetic order is undecided, since the lowest states are too close to rank with confidence. The values are for one of them. DFT often gives a metal weak moments that the real one lacks, so this one's may not be real.", "This is the lowest state found from seven collinear starts. The list's distances and energies, per Y, are from rougher runs with fewer k-points, on the structure relaxed from parallel spins. With the full k-points, and relaxed only where that promised a gain, the best other state lies 1.3 meV per Y higher. Most of the moment lies outside the spheres of the atoms that count as magnetic, so these energies aren't couplings between those atoms' spins."]}}